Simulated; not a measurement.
{"formula": "Mn3Sn", "space_group": "P6_3/mmc", "property": "dilute substitutional solute", "of": {"solute": "Zr"}, "method": {"name": "r²SCAN supercell, relaxed in a fixed cell and corrected for its strain", "program": "dft", "known_error": "In pure non-magnetic metals, plain r²SCAN missed 22 measured heats of solution by 0.13 eV on average and up to 0.5, 32 changes of volume by 0.6 Å³ and up to 3.8, with transition metals' the worst, and 18 bindings with a vacancy by 0.07 eV and up to 0.2, and all three heats at saturation were 0.3 to 0.7 eV too high; no compound was checked; no magnet was checked in this functional."}, "notes": ["Those differ slightly, which adds to the error of any difference between the runs, and can by itself fail a check.", "One atom of Zr took the place of one of Mn or Sn in an antiferromagnetic supercell of 64 atoms that repeats every 10.9 Å, and the atoms were relaxed in the fixed cell. Each of six unlike sites was calculated.", "No site between the atoms was calculated. Each relaxation kept its starting symmetry, so a lower form with less would have been missed. Zero-point motion and the entropy of vibrations are left out.", "The values leave out spin–orbit coupling.", "The remaining notes are on the crystal's structure and ground state.", "A real form can lie above another if it is made at high pressure or temperature. DFT can also misrank two forms, as r²SCAN puts rutile above anatase, and hcp Co above bcc.", "r²SCAN can give a metal moments that are too large, or that the real one lacks, and can choose the wrong order.", "r²SCAN's large moments on Mn made several metals' volumes over 5% too large in our tests."], "caution": "The crystal's structure or ground state is in some doubt; see the notes after the results.", "values": {"replaces": "Mn", "heat_of_solution_from_its_element_eV": -0.49, "chemical_potential_of_the_replaced_atom_for_that_heat_from_its_element_eV": 0.0, "heat_of_solution_at_saturation_eV": 0.64, "change_of_volume_Å3_per_solute_atom": 9.5, "solute_moment_μB": 0.5}, "structure": {"cell": {"a": 5.744, "c": 4.621}, "sites": [["Mn", "6h", 0.8381, 0.6762, 0.25], ["Sn", "2c", "1/3", "2/3", 0.25]], "relaxed_in": "r²SCAN", "starting_structure": "a measured one from the Crystallography Open Database"}, "ground_state": {"method": "r²SCAN", "program": "dft", "energy_above_hull_meV_per_atom": 17, "magnetic_order": "antiferromagnetic"}, "notes_on_the_results": {"notes": ["Its heat of solution on Mn is −0.49 eV, counted from ω-Zr (space group P6/mmm, lower in r²SCAN than its usual form), so dissolving it gives off heat. That is for the growth of the host that favours the solute most, with a chemical potential, counted from the element at 0 K, of 0.00 eV for Mn, in equilibrium with solid Mn₃Sn₂ from the Materials Project. It would be −0.34 eV on Mn, −0.26 eV on Mn, −0.10 eV on Mn, 0.07 eV on Sn and 0.74 eV on Sn, in the growth that favours each. At saturation the heat on Mn is 0.64 eV, with chemical potentials, counted from the elements at 0 K, of −1.13 eV for Zr and 0.00 eV for Mn, in equilibrium with elemental Mn and solid ZrMnSn from our own calculations. The higher that is, the less dissolves.", "Relaxing moves the nearest atoms: 8 Mn by up to 0.15 Å outwards; 4 Sn by 0.07 Å outwards on average. By the cell's stress and the host's bulk modulus, each atom of Zr would swell the crystal by 9.5 Å³, or 58% of a mean atom's volume. For the fixed cell's strain, 0.01 eV has been taken off its energy there. The Zr has a moment of 0.54 μB. A real solute's may fluctuate or be screened, which this calculation can't show, and its size and heat depend on it.", "The remaining notes are on the crystal's structure and ground state.", "The crystal lies 17 meV per atom above another structure of this formula, one built by analogy with a form of Ni₃Sn, in space group Pm-3m.", "A non-collinear magnetic order, of which none was calculated, is likely to be lower.", "In its magnetic order, a distortion strains the crystal by up to 0.4% and shifts atoms by up to 0.04 Å, which is averaged out in the structure that is given."]}, "run_times": {"this_property": ["Choice of a supercell: 2 s on 16 vCPUs (Intel Xeon).", "r²SCAN single point, 12 runs (spin-polarised): from 65 s (16 atoms, 756 k-points) to 7.2 min (64 atoms, 189 k-points) on 16 vCPUs (AMD EPYC), summing to 27 min.", "r²SCAN single point, 4 runs (64 atoms, 189 k-points, spin-polarised): 3.5 to 10 min each on 32 vCPUs, summing to 24 min.", "r²SCAN relaxation in a fixed cell, 12 runs (64 atoms, 16 k-points, spin-polarised): from 91 s (4 steps) to 3.0 min (6 steps) on 16 vCPUs (AMD EPYC), summing to 26 min.", "r²SCAN single point, 5 runs (64 atoms, 16 k-points, spin-polarised): 4.7 to 5.6 min each on 16 vCPUs (AMD EPYC), summing to 26 min.", "Together these used 34 vCPU-hours.", "Its runs, timed or not, include those on the perfect crystal, but not any shared ones behind its elements' energies and its competing phases."]}}